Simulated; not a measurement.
{"formula": "BaAmO3", "space_group": "C2/c", "property": "electric field gradients and quadrupole couplings", "method": {"name": "r²SCAN", "program": "dft", "known_error": "In our tests on 74 crystals, none a known magnet or with a U, 83 quadrupole couplings lay typically 10% from the measured ones, but small ones can be far off, and in four salts with nearly degenerate d orbitals Fe's Mössbauer splittings were mostly 1.6 to 3 times too large."}, "notes": ["The gradients are for atoms at rest. Vzz is the tensor's principal value of largest size. A coupling is the size of eQVzz/h, for the isotope's tabulated quadrupole moment Q (Stone, IAEA, INDC(NDS)-0833, 2021). A site's number counts its element's sites in the structure's order.", "Spin–orbit coupling is left out, which can move the gradients at and beside Am. In our tests it moved some heavy elements' by next to nothing, and Bi's in Bi₂Se₃ by over half.", "The gradients are those of the magnetic state, whose order, uneven filling of the orbitals or slight distortion can give a site a gradient or an asymmetry that the structure's symmetry forbids. Where it makes a site's atoms differ, the largest is given. An NQR line leaves out the hyperfine field of that order, which would split it.", "The remaining notes are on the crystal's structure and ground state.", "Nearly all the compounds of Am from which the hull is built are copies of like elements' compounds, so a missing competing phase is likelier than usual.", "A partly filled 5f shell has several states in r²SCAN, and a calculation can end in one that is up to 0.1 eV per atom above the lowest, with another gap and another ranking of the magnetic orders. An order of the 5f electrons can distort a crystal far more here than it really does: in our tests it strained a cubic one by 3.5%. In our tests against measurement, r²SCAN bound trivalent americium too weakly, by about 0.8 eV for each Am atom, and tetravalent by 0.4. So it can make americium divalent where it really isn't.", "r²SCAN puts the filled 5f levels of americium too high and the empty ones too low, so the real gap may be much wider than r²SCAN's, as it was by 1.5 to 2 eV in our tests of three dioxides.", "r²SCAN can choose the wrong magnetic order, or give one to a crystal that really has none."], "caution": "Some of these results are doubtful; see the notes after them.", "structure": {"cell": {"a": 10.604, "b": 6.238, "c": 6.153, "beta": 124.82}, "sites": [["Ba", "4e", 0, 0.2446, 0.25], ["Am", "4c", 0.25, 0.25, 0], ["O", "4e", 0, 0.8025, 0.25], ["O", "8f", 0.2274, 0.4524, 0.6927]], "relaxed_in": "r²SCAN", "starting_structure": "a guess, made by putting other elements into another crystal's structure, with its cell estimated from like compounds, by learned potentials and a fit to DFT's volumes"}, "values": {"sites": {"Ba": {"Vzz_1e21_V_per_m2": -6.29, "asymmetry": 0.94, "isotope": "137Ba", "quadrupole_coupling_size_MHz": 35.9, "highest_NQR_line_MHz": 20.4}, "Am": {"Vzz_1e21_V_per_m2": null}, "O1": {"Vzz_1e21_V_per_m2": 2.5, "asymmetry": 0.28, "Vzz_axis": "towards a neighbouring Am", "isotope": "17O", "quadrupole_coupling_size_MHz": 1.55, "highest_NQR_line_MHz": 0.457}, "O2": {"Vzz_1e21_V_per_m2": 1.44, "asymmetry": 0.93, "Vzz_axis": "towards a neighbouring Am", "isotope": "17O", "quadrupole_coupling_size_MHz": 0.894, "highest_NQR_line_MHz": 0.239}}}, "ground_state": {"method": "r²SCAN", "program": "dft", "energy_above_hull_meV_per_atom": 0, "magnetic_order": "antiferromagnetic"}, "notes_on_the_results": {"notes": ["In 10²¹ V/m², Vzz comes out as +14.2 (asymmetry 0.45) at Am. That isn't given as a value, since the f shell may be partly filled, and this calculation can't be relied on for which of its orbitals are filled.", "By Löwdin's projections, O1's p orbital along the axis of Vzz holds 1.54 electrons, and the two across it 1.65 each on average; O2's p orbital along the axis of Vzz holds 1.56 electrons, and the two across it 1.64 each on average. These counts move charge from anions to cations, so they compare only between sites with like neighbours, and to about 0.03 electron. In our tests an imbalance of under 0.2 electron followed the gradient poorly.", "Where the asymmetry is near 1, Vzz's sign and axis say little.", "The remaining notes are on the crystal's structure and ground state.", "The crystal's relaxation began in space group R-3c with 10 atoms in the primitive cell, and didn't keep that symmetry.", "The ground state's moments on americium are the spins alone, without the orbital moments that spin–orbit coupling brings. The real moments on americium, and their order, may be quite different, or they may vanish."]}, "run_times": {"this_property": ["r²SCAN single point with electric field gradients (20 atoms, 120 k-points, spin-polarised): 20 s on 16 vCPUs (AMD EPYC).", "r²SCAN single point (20 atoms, 120 k-points, spin-polarised): 83 s on 16 vCPUs (Intel Xeon).", "Together these used 27 vCPU-minutes."]}}